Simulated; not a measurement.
{"formula": "Ag2GaAlO4", "space_group": "P-3m1", "property": "point defect", "of": {"defect": "Al on Ga's site"}, "method": {"name": "r²SCAN supercell at one k-point, searched from several starting structures in PBEsol, relaxed in VASP, given its energies by single points in our DFT code, corrected for its size, and set against HSE06's band edges", "program": "VASP 6.6.1 for the supercells' structures, with our DFT code for their energies, our DFT code for the band edges and the permittivity, and pydefect 0.10.1 for the correction", "known_error": "This sort of defect wasn't checked systematically, but donors' levels deeper than 0.1 eV were 0.4 eV from measured ones on average, and anion vacancies' 0.6 eV; formation energies were 0.5 eV off for Schottky and Frenkel pairs, nearly all in halides, and a like calculation of neutral oxygen vacancies was 0.8 eV off. All those tests but the oxygen vacancies' had VASP's energies for the supercells, and not our DFT code's. The cells weren't relaxed again in our DFT code, which would usually change the energies only slightly."}, "notes": ["Charges from +2 to −2 were calculated, in a supercell of 96 atoms whose images lie 10.2 Å apart. There, at one mean-value k-point, away from Γ, VASP relaxed 14 defect structures with PBEsol, and then, with r²SCAN, the best at each charge that the defect held. A relaxation stops, often at its first step in the second functional, once it is predicted to gain under 4 meV more in the first or 8 meV in the second, and that gain is counted. One that runs out of steps may have up to 50 meV left. The size correction (after Kumagai and Oba) uses a static permittivity of 8.2 to 11.4 by axis.", "An electron that might trap itself beside it wasn't sought. Only the nearest neighbours are listed, so longer bonds may be left out. HSE06 often makes so wide a gap too narrow, by a few tenths of an eV or, in the widest, by over 2 eV, so levels may lie further from one edge or both than is given, and one just inside the true gap may be missed. The edges' error also passes into the formation energies of charged states, and of those with a shallow or localised carrier.", "The remaining notes are on the crystal's structure and ground state.", "r²SCAN puts Cu's and Ag's filled d levels too high, so such a compound's gap is typically 0.8 to 1.5 eV too narrow, and can close."], "caution": "Some of these results are doubtful; see the notes after them.", "values": {"host_band_gap_eV": 2.42, "stable_charges": [0], "transition_levels": [], "formation_energy_with_fermi_level_at_valence_band_top_eV": {"0": -0.04}, "formation_energy_with_fermi_level_in_mid_gap_eV": -0.04, "growth_for_these_energies": {"chemical_potentials_from_elements_at_0_K_eV": {"Al": -6.89, "Ga": -3.86}, "in_equilibrium_with": ["the phases into which the crystal would decompose, in its place", "elemental Ag", "solid AgAlO₂ from the Materials Project", "solid AgGaO₂ from the Materials Project", "solid Al₂O₃ from the Materials Project"]}}, "structure": {"cell": {"a": 2.931, "c": 12.349}, "sites": [["Ag", "2d", "1/3", "2/3", 0.253], ["Ga", "1a", 0, 0, 0], ["Al", "1b", 0, 0, 0.5], ["O", "2d", "1/3", "2/3", 0.0827], ["O", "2d", "1/3", "2/3", 0.4238]], "relaxed_in": "r²SCAN", "starting_structure": "a calculated one from the Open Quantum Materials Database"}, "ground_state": {"method": "r²SCAN", "program": "our DFT code", "energy_above_hull_meV_per_atom": 8, "magnetic_order": "none"}, "notes_on_the_results": {"notes": ["Aligned by the mean electrostatic potential, HSE06's valence-band top lies 0.69 eV below r²SCAN's, and its conduction-band bottom 0.24 eV above r²SCAN's, whose gap is 1.49 eV with the supercell's settings. Unless it is said below, a deep level stays put while those edges move, so its depth changes by that edge's shift.", "The formation energies and levels are from single points in our DFT code with r²SCAN, at the same k-point, on the structures that VASP relaxed: the perfect cell's and the defect's at a charge of 0. The elements' energies are our DFT code's too, as the chemical potentials are. The structures, the spins and the orbitals that decide which states count are VASP's. So are r²SCAN's own gap and band edges above.", "The defect is neutral at every Fermi level, with no level in the gap.", "At a charge of 0, it has 6 O at 1.91 Å, where Ga had 6 O at 1.98 Å.", "By these energies the crystal can't form from O₂ at 1000 K and 1 bar (−1.10 eV for O), so, of the growths that its competing phases allow, the one that needs the least of that gas is taken, whether or not it is the best. These energies put the crystal 8 meV per atom above its competing phases of other formulas, which is within the functional's error, so it is taken as level with them, which narrows the chemical potentials' range or fixes them.", "When neutral it costs about nothing, so it mixes freely with the host."]}, "run_times": {"this_property": ["Our DFT code, r²SCAN single point, 3 runs: from 5 s (8 atoms, 128 k-points) to 3.2 min (96 atoms, 1 k-point) on 4 vCPUs, summing to 4.8 min.", "Our DFT code, HSE06 single point with band energies (8 atoms, 225 k-points, bands at 3 k-points): 62 s on 16 vCPUs (AMD EPYC).", "Our DFT code, r²SCAN single point with band energies (8 atoms, 225 k-points, bands at 4 k-points): 7 s on 4 vCPUs (AMD EPYC).", "Our DFT code, r²SCAN DFPT Γ-point phonons, permittivity and Born charges with their ground state (8 atoms, 225 k-points, further k-points of its own for the field's response): 18 s on 16 vCPUs (AMD EPYC).", "pydefect, finite-size charge corrections, 11 runs: 2 to 3 s each on 4 vCPUs, summing to 29 s.", "Its runs, timed or not, include those on the perfect crystal, and any on an element, but not those behind its hull of competing phases."]}}